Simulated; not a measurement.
{"formula": "Mg3CdS4", "space_group": "P-43m", "property": "lattice thermal conductivity", "of": {"temperature_K": 300}, "method": {"name": "the phonons' Boltzmann equation with three-phonon, four-phonon and isotope scattering, and wave-like tunnelling between branches, on forces from r²SCAN", "program": "The DFT code, phono3py 4.13 and FourPhonon 1.3, with our own scripts for the force constants", "known_error": "In our test of r²SCAN near 300 K on 44 crystals that are bonded in three dimensions, it lay typically 13% above single crystals' measured values and 50% above polycrystals', and one in ten was off by a factor of 2."}, "notes": ["Mg and Cd are ordered here on sites with like surroundings, over which a real sample may mix them at random. The conductivity is the ordered model's. Scattering by disorder is left out, so the disordered alloy's may be several times lower, above all where it mixes unlike masses.", "The conductivity is a mean over directions, for the perfect lattice as it is at 0 K, whether or not that survives to this temperature.", "The force constants were fitted to the forces in 78 randomly displaced supercells, with Born charges found by perturbation theory with r²SCAN.", "The strongest bonds set the cubic forces' share, which says little of a loosely held atom.", "The carriers' medians are weighted by the heat that each mode carries, and that of the free path needn't be the product of the other two. These medians follow whichever modes still carry the heat, so more scattering can raise them.", "Branches are counted from the lowest at each wavevector.", "The phonons' mesh has 1,331 wavevectors, and a listed mode's share of the heat is that of all its equivalent wavevectors together. The modes nearest Γ also stand for the longer waves that the mesh misses, so their shares, and those of the lowest frequencies, depend on the mesh.", "Tunnelling between branches is in the conductivity, and is left out of the shares of the heat and of the medians.", "The grains' walls are taken to scatter every phonon.", "Wavevectors q are in the reciprocal axes of the conventional cell.", "The remaining notes are on the crystal's structure and ground state.", "The gap in r²SCAN is typically 20 to 30% too narrow, by our tests."], "values": {"conductivity_W_per_m_K": 13, "isotopically_pure_conductivity_W_per_m_K": 13, "conductivity_in_100_nm_grains_W_per_m_K": 6.5, "frequency_below_which_heat_is_carried_in_100_nm_grains_cm-1": {"50%": 101, "90%": 188}, "percent_of_heat_by_the_lowest_three_branches_in_100_nm_grains": 41, "lattice_thermal_diffusivity_mm2_per_s": 8.1, "isochoric_heat_capacity_MJ_per_m3_K": 1.58, "heat_carriers": {"median_free_path_nm": 95, "median_speed_km_per_s": 2.9, "median_lifetime_ps": 37, "percent_of_heat_capacity_that_carries_half_the_heat": 1.3}, "frequency_below_which_heat_is_carried_cm-1": {"50%": 45, "90%": 150}, "percent_of_heat_by_frequency_cm-1": {"0 to 20": 16, "20 to 40": 24, "40 to 60": 21, "60 to 80": 4, "80 to 100": 5, "100 to 120": 9, "120 to 140": 8, "140 to 160": 5, "160 to 180": 2, "180 to 200": 1, "over 200": 4}, "percent_of_heat_by_branch": {"1": 26, "2": 23, "3": 16, "4": 1, "5": 5, "6": 8, "7 to 24": 22}, "modes_that_carry_the_most_heat": [{"branch": 2, "at": "q = (1/11, 0, 0)", "equivalent_wavevectors": 6, "frequency_cm-1": 17, "speed_km_per_s": 3.1, "lifetime_ps": 510, "percent_of_heat": 7.1}, {"branch": 1, "at": "q = (1/11, 0, 0)", "equivalent_wavevectors": 6, "frequency_cm-1": 17, "speed_km_per_s": 3.1, "lifetime_ps": 510, "percent_of_heat": 7.1}, {"branch": 3, "at": "q = (1/11, 0, 0)", "equivalent_wavevectors": 6, "frequency_cm-1": 27, "speed_km_per_s": 5.0, "lifetime_ps": 180, "percent_of_heat": 6.4}, {"branch": 3, "at": "q = (1/11, 1/11, 0)", "equivalent_wavevectors": 12, "frequency_cm-1": 41, "speed_km_per_s": 5.0, "lifetime_ps": 70, "percent_of_heat": 4.4}, {"branch": 1, "at": "q = (2/11, 1/11, 0)", "equivalent_wavevectors": 24, "frequency_cm-1": 28, "speed_km_per_s": 3.0, "lifetime_ps": 96, "percent_of_heat": 3.5}, {"branch": 2, "at": "q = (1/11, 1/11, 0)", "equivalent_wavevectors": 12, "frequency_cm-1": 27, "speed_km_per_s": 3.3, "lifetime_ps": 87, "percent_of_heat": 2.4}, {"branch": 2, "at": "q = (2/11, 1/11, 0)", "equivalent_wavevectors": 24, "frequency_cm-1": 39, "speed_km_per_s": 2.8, "lifetime_ps": 71, "percent_of_heat": 2.2}, {"branch": 2, "at": "q = (2/11, 1/11, 1/11)", "equivalent_wavevectors": 24, "frequency_cm-1": 34, "speed_km_per_s": 2.5, "lifetime_ps": 73, "percent_of_heat": 1.7}], "heat_capacity_weighted_anharmonic_linewidth_percent_of_frequency": 0.93, "cubic_forces_at_classical_thermal_displacements_percent_of_harmonic": 21, "four_phonon_percent_of_heat_carrying_phonons_scattering": 11, "tunnelling_percent_of_conductivity": 2}, "structure": {"cell": {"a": 5.714}, "sites": [["Mg", "3c", 0, 0.5, 0.5], ["Cd", "1a", 0, 0, 0], ["S", "4e", 0.2567, 0.2567, 0.2567]], "relaxed_in": "r²SCAN", "starting_structure": "a calculated one, made by putting other elements into a structure from the Materials Project or the Crystallography Open Database and relaxing it with the learned potential PET-OMat"}, "ground_state": {"method": "r²SCAN", "program": "dft", "energy_above_hull_meV_per_atom": 24, "magnetic_order": "none"}, "notes_on_the_results": {"notes": ["The conductivity would be 12% higher without four-phonon scattering, and 3% lower in the relaxation-time approximation.", "Our own correction for the longest sound waves, which phono3py's mesh samples poorly, gives 12% of the conductivity.", "Tunnelling isn't calculated again for the mean values without four-phonon scattering, with one isotope of each element and in grains, but is held at 0.23 W/(m K).", "By the fitted force constants, the lowest optical mode at Γ is 83 cm⁻¹, with 45% of its kinetic energy on Cd, 31% on S and 24% on Mg; and the lowest mode of the waves that double the cell, at R, is 53 cm⁻¹, with 75% of its kinetic energy on Cd and 20% on S.", "A separate calculation of its harmonic spectrum, by frozen waves, found no imaginary mode at its own wavevectors."]}, "run_times": {"this_property": ["Drawing of randomly displaced supercells: 1 s on 4 vCPUs (Intel Xeon).", "r²SCAN single point, 36 runs: from 8 s (32 atoms, 12 k-points) to 19 s (40 atoms, 16 k-points) on 16 vCPUs (AMD EPYC), summing to 6.9 min.", "r²SCAN single point, 46 runs: from 10 s (24 atoms, 12 k-points) to 26 s (40 atoms, 6 k-points) on 4 vCPUs (AMD EPYC), summing to 13 min.", "r²SCAN DFPT permittivity and Born charges with their ground state (8 atoms, 54 k-points, further k-points of its own for the field's response): 19 s on 4 vCPUs (AMD EPYC).", "phono3py and FourPhonon, phonon Boltzmann transport with three-phonon scattering and randomly sampled four-phonon processes, after a fit of force constants to given forces (8 atoms, 1,331 three-phonon q-points): 63 s on 16 vCPUs (AMD EPYC).", "Together these used 3.0 vCPU-hours."]}}